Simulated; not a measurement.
{"formula": "CaCoSi2O6", "space_group": "C2/c", "property": "lattice thermal conductivity", "of": {"temperature_K": 600}, "method": {"name": "the phonons' Boltzmann equation with three-phonon, four-phonon and isotope scattering but none by spins, and wave-like tunnelling between branches, on forces from r²SCAN+U", "program": "The DFT code, phono3py 4.13 and FourPhonon 1.3, with our own scripts for the force constants", "known_error": "In our test of r²SCAN near 300 K on 44 crystals that are bonded in three dimensions, it lay typically 13% above single crystals' measured values and 50% above polycrystals', and one in ten was off by a factor of 2. None of those was a metal or a magnet, or held hydrogen."}, "notes": ["Those differ slightly, which adds to the error of any difference between the runs, and can by itself fail a check.", "The conductivity is a mean over directions, for the perfect lattice as it is at 0 K, whether or not that survives to this temperature.", "The force constants were fitted to the forces in 36 randomly displaced supercells, with Born charges found by perturbation theory with PBEsol+U, on the crystal as relaxed in that, with a U of 3.32 eV on Co.", "The forces are those of the antiferromagnetic state that was calculated, at 0 K. Heat that the spins carry is left out, and so is their scattering of phonons. That scattering would lower the lattice's part, above all where the spins are disordered. In our test at 300 K, MnF₂, MnO and MnTe, and NiO and Fe₂O₃ with a U, came out at 0.7 to 1.4 times their measured conductivities, but Cr₂O₃ at 3.4 times.", "The strongest bonds set the cubic forces' share, which says little of a loosely held atom.", "The carriers' medians are weighted by the heat that each mode carries, and that of the free path needn't be the product of the other two. These medians follow whichever modes still carry the heat, so more scattering can raise them.", "Branches are counted from the lowest at each wavevector.", "The phonons' mesh has 350 wavevectors, and a listed mode's share of the heat is that of all its equivalent wavevectors together. The modes nearest Γ also stand for the longer waves that the mesh misses, so their shares, and those of the lowest frequencies, depend on the mesh.", "Tunnelling between branches is in the conductivity, and is left out of the shares of the heat and of the medians.", "The grains' walls are taken to scatter every phonon. The values by axis within one grain have the bulk crystal's tunnelling.", "An element's sites are numbered in the order in which the structure lists them.", "The heat capacity and the diffusivity too are the vibrations' alone.", "Wavevectors q are in the reciprocal axes of the conventional cell.", "The remaining notes are on the crystal's structure and ground state.", "In our tests on oxides, the gap in r²SCAN with a U missed measured ones by 0.5 eV on average, and was about as often too wide as too narrow.", "r²SCAN+U can choose the wrong magnetic order, or give one to a crystal that really has none."], "structure": {"cell": {"a": 9.813, "b": 8.951, "c": 5.262, "beta": 105.63}, "sites": [["Ca", "4e", 0, 0.2017, 0.25], ["Co", "4e", 0, 0.5928, 0.25], ["Si", "8f", 0.2129, 0.0927, 0.768], ["O", "8f", 0.1173, 0.4107, 0.1469], ["O", "8f", 0.1388, 0.249, 0.6766], ["O", "8f", 0.1497, 0.0186, 0.004]], "relaxed_in": "r²SCAN+U (U = 2.3 eV on Co)", "starting_structure": "a measured one from the Crystallography Open Database"}, "values": {"conductivity_W_per_m_K": 3.8, "conductivity_by_axis_W_per_m_K": {"a": 3.3, "b": 2.9, "c": 5.2}, "isotopically_pure_conductivity_W_per_m_K": 3.8, "conductivity_in_100_nm_grains_W_per_m_K": 3.3, "conductivity_by_axis_within_one_100_nm_grain_W_per_m_K": {"a": 2.7, "b": 2.4, "c": 4.7}, "frequency_below_which_heat_is_carried_in_100_nm_grains_cm-1": {"50%": 112, "90%": 476}, "percent_of_heat_by_the_lowest_three_branches_in_100_nm_grains": 53, "lattice_thermal_diffusivity_mm2_per_s": 1.2, "isochoric_heat_capacity_MJ_per_m3_K": 3.28, "heat_carriers": {"median_free_path_nm": 7.6, "median_speed_km_per_s": 3.6, "median_lifetime_ps": 2.1, "percent_of_heat_capacity_that_carries_half_the_heat": 1.1}, "frequency_below_which_heat_is_carried_cm-1": {"50%": 91, "90%": 442}, "percent_of_heat_by_frequency_cm-1": {"0 to 100": 54, "100 to 200": 22, "200 to 300": 10, "300 to 400": 3, "400 to 500": 4, "500 to 600": 2, "600 to 700": 1, "over 700": 4}, "percent_of_heat_by_branch": {"1": 19, "2": 21, "3": 20, "4": 3, "5": 2, "6": 2, "7 to 60": 33}, "modes_that_carry_the_most_heat": [{"branch": 3, "at": "q = (1/5, 0, 0)", "equivalent_wavevectors": 2, "frequency_cm-1": 55, "speed_km_per_s": 7.7, "lifetime_ps": 15, "percent_of_heat": 5.0}, {"branch": 1, "at": "q = (1/5, 1/5, 0)", "equivalent_wavevectors": 4, "frequency_cm-1": 38, "speed_km_per_s": 3.6, "lifetime_ps": 19, "percent_of_heat": 2.6}, {"branch": 2, "at": "q = (0, 1/5, 0)", "equivalent_wavevectors": 2, "frequency_cm-1": 32, "speed_km_per_s": 4.2, "lifetime_ps": 24, "percent_of_heat": 2.6}, {"branch": 3, "at": "q = (0, 1/5, 0)", "equivalent_wavevectors": 2, "frequency_cm-1": 50, "speed_km_per_s": 6.6, "lifetime_ps": 9.2, "percent_of_heat": 2.5}, {"branch": 3, "at": "q = (0, 0, 1/7)", "equivalent_wavevectors": 2, "frequency_cm-1": 77, "speed_km_per_s": 7.7, "lifetime_ps": 5.2, "percent_of_heat": 2.3}, {"branch": 2, "at": "q = (0, 0, 1/7)", "equivalent_wavevectors": 2, "frequency_cm-1": 40, "speed_km_per_s": 4.2, "lifetime_ps": 16, "percent_of_heat": 2.1}, {"branch": 3, "at": "q = (1/5, 1/5, 0)", "equivalent_wavevectors": 4, "frequency_cm-1": 76, "speed_km_per_s": 6.9, "lifetime_ps": 3.7, "percent_of_heat": 1.8}, {"branch": 3, "at": "q = (0, 1/5, 1/7)", "equivalent_wavevectors": 4, "frequency_cm-1": 90, "speed_km_per_s": 6.5, "lifetime_ps": 3.4, "percent_of_heat": 1.6}], "heat_capacity_weighted_anharmonic_linewidth_percent_of_frequency": 3.2, "cubic_forces_at_classical_thermal_displacements_percent_of_harmonic": 20, "four_phonon_percent_of_heat_carrying_phonons_scattering": 14, "tunnelling_percent_of_conductivity": 22}, "ground_state": {"method": "r²SCAN+U", "program": "dft", "energy_above_hull_meV_per_atom": 0, "magnetic_order": "antiferromagnetic"}, "notes_on_the_results": {"notes": ["The conductivity would be 14% higher without four-phonon scattering, and unchanged in the relaxation-time approximation.", "Our own correction for the longest sound waves, which phono3py's mesh samples poorly, gives 11% of the conductivity.", "Tunnelling isn't calculated again for the mean values without four-phonon scattering, with one isotope of each element and in grains, but is held at 0.82 W/(m K).", "By the fitted force constants, the lowest optical mode at Γ is 109 cm⁻¹, with 67% of its kinetic energy on Ca, 14% on O and 14% on Si; and the lowest mode of the waves that double the cell, at q = (1/2, 1/2, 0), is 78 cm⁻¹, with 28% of its kinetic energy on Ca, 28% on O (14% on O1), 27% on Co and 18% on Si.", "A separate calculation of its harmonic spectrum, by frozen waves, found no imaginary mode at its own wavevectors."]}, "run_times": {"this_property": ["Drawing of randomly displaced supercells: 3 s on 4 vCPUs (AMD EPYC).", "r²SCAN+U single point, 39 runs (spin-polarised): from 33 s (120 atoms, 2 k-points) to 66 min (200 atoms, 2×2×2 k-mesh) on 16 vCPUs, summing to 3.5 h.", "r²SCAN+U single point, with its SCF unconverged (200 atoms, 2 k-points, spin-polarised): 20 min on 16 vCPUs (AMD EPYC).", "r²SCAN+U single point (200 atoms, 2 k-points, spin-polarised): 59 min on 32 vCPUs (AMD EPYC).", "PBEsol+U single point, 3 runs (40 atoms, spin-polarised): from 11 s (24 k-points) to 21 s (84 k-points) on 16 vCPUs (AMD EPYC), summing to 45 s.", "PBEsol+U search for the lowest filling of the orbitals (40 atoms, 6 k-points, spin-polarised, light settings): 54 s on 4 vCPUs (AMD EPYC).", "PBEsol+U relaxation (40 atoms, 24 k-points, spin-polarised, 6 steps): 24 s on 16 vCPUs (AMD EPYC).", "PBEsol+U single point with band energies, 2 runs (40 atoms, 84 k-points, spin-polarised): 36 s (bands at 32 k-points) and 55 s (bands at 67 k-points) on 16 vCPUs (AMD EPYC).", "PBEsol+U DFPT permittivity and Born charges with their ground state (40 atoms, 24 k-points, 48-point k-mesh for the field's response in a reduced basis, spin-polarised): 6.4 min on 16 vCPUs (AMD EPYC).", "phono3py and FourPhonon, phonon Boltzmann transport with three-phonon scattering and randomly sampled four-phonon processes, after a fit of force constants to given forces (20 atoms, 350 three-phonon q-points): 5.3 min on 16 vCPUs (Intel Xeon).", "Together these used 97 vCPU-hours."]}}